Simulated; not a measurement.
{"title": "Dissociative adsorption, on bare α-Al₂O₃(0001): SiH₂I₂ dissociates at its bond to I", "sort": "dissociative adsorption", "process": "Steps of this sort occur in chemical vapour and atomic layer deposition. These molecules and this surface are one of many combinations that were calculated for comparison, and need not be a working process.", "equation": "SiH₂I₂ → SiH₂I* + I*", "notation": "A star marks what is bound to the surface.", "surface": "bare α-Al₂O₃(0001)", "molecules": ["SiH₂I₂, diiodosilane"], "series": [{"series": "on several surfaces: SiH₂I₂ dissociates at its bond to I", "what_changes": "the surface", "here": "bare α-Al₂O₃(0001)"}, {"series": "on bare α-Al₂O₃(0001): SiH₂L₂ dissociates at its bond to L", "what_changes": "the ligand L", "here": "I"}], "method": {"slab": "The slab was cut from the bulk crystal, with 4 Al–O₃–Al layers, of which the lowest is held. Its back is bare and relaxed. The cell has r²SCAN+rVV10's own lattice constants. For this record DFT relaxed all but the 35 held atoms of the slab's 140 (Al₅₆O₈₄), in a periodic cell of 12.58 by 12.58 Å at 120° (1.37 nm²) that is 25 Å high. Any DFT that went into making the slab beforehand, as for its lattice constants, was done in our DFT code, another plane-wave PAW code.", "dft": "Plane-wave PAW DFT in VASP 6.6.1, with a cutoff of 500 eV, the Γ point alone, Gaussian smearing of 0.01 eV and a dipole correction. Each gas is one molecule in a box, at the same cutoff. The PAW datasets are VASP's Al, H_GW, I, O_GW_new and Si, whose projectors are applied in real space on slabs. Structures were converged on r²SCAN+rVV10's own forces, to 0.03 eV/Å unless a doubt says otherwise, by our optimiser, in which a learned potential only chooses the next point. Each energy is then a single point from a fresh start, with its total moment held at a whole number. Where a closed shell on a slab had orbitals that polarise easily, or a narrow gap, a start with opposed moments was tried too, and a triplet if that won, if the gap was narrow or, in r²SCAN+rVV10, if one atom had filled and empty levels close together. A molecule with a small gap was tried at other total moments. Other methods began from r²SCAN+rVV10's moments, and on a slab kept an open shell's total. The lowest state is given, and that search can miss a lower one. The values in HSE06-D3(BJ), rev-vdW-DF2 and RPBE are such single points on r²SCAN+rVV10's structures, and not those methods' own minima or saddles. RPBE has no dispersion term, so can put a state that dispersion binds, as it does a large adsorbed molecule, far too high. Short launches in RPBE start each run, seed its spins, and print the charges of r²SCAN+rVV10's orbitals, which they then hold still. Their energies and forces, of which VASP can warn, aren't used.", "search": "Paths were searched with the potential PET-MAD (PET-MAD-S 1.6, learned from r²SCAN without spin), with D3(BJ) added. From 6 choices of reacting atoms it relaxed 229 poses with the bonds half made, tried to climb from 15 of them to saddles, and drove the bonds from 20 other starts, and found 23 paths, repeats included. The choices were of these sorts: with the molecule's Si brought to an O atom bonded to three Al, and its I to an Al atom bonded to three O, across the bond between those; with the molecule's Si brought to an O atom bonded to three Al, and its I to an Al atom bonded to three O. A second learned potential made 125 further searches for saddles and relaxed 200 poses of the adsorbed gas. 8 of the lowest paths were then tried in DFT. The record gives one that runs downhill from the gas if there is one, and otherwise the lowest, preferring those without side reactions. Each saddle has a negative curvature in DFT, and was followed down on both sides. A lower path, or another reaction altogether, may exist. Any barrier between the gas and the path's start wasn't searched for in DFT.", "zero_point_terms": "They are harmonic, from the vibrations of 13 atoms at and around the reacting bonds, with all the others held. Each is for r²SCAN+rVV10's own states, and needn't suit a method whose value is between others. DFT's are from central differences of 0.03 Å, which soften the turning of an X–H, so that a free H₂'s or HF's reads up to about 200i cm⁻¹. "}, "known_errors": ["This sort of step missed our check against measurements. Against 2 measured activation energies of water's and methanol's sticking on Si(001), with zero-point terms added, r²SCAN+rVV10 was off by 0.45 eV on average (123% of their mean size), and too low in each. On the same structures the error was 0.27 eV (74%) in HSE06-D3(BJ), 0.33 eV (92%) in rev-vdW-DF2, 0.15 eV (40%) in RPBE. An apparent activation energy of sticking is only a rough measure of the saddle's energy from the gas. No precursor was checked. These checks, and any counts of repeated searches, are from calculations in our DFT code, another code. On our DFT code's structures for 81 cases, VASP's barriers and energies differed from that code's by a mean 0.016 eV in r²SCAN+rVV10 (1.4% of their mean size), by 0.009 eV or less in HSE06-D3(BJ) and RPBE (under 1%), and by 0.031 eV in rev-vdW-DF2 (3%). In the 38 quickest of 64 cases that were repeated whole, r²SCAN+rVV10's values differed by a median 0.013 eV (1%). But three of those searches ended with another path or site, and had values up to fourfold, or 1.5 eV, apart.", "In 97 random steps of this kind, searched with one potential, a second search with twice the tries found a path more than 0.1 eV lower, or one with no barrier, in 16, where barriers averaged 0.9 eV. Three slower ones hadn't ended, and neither search can find a mechanism that wasn't among its routes.", "In our DFT code, a finer k-mesh moved barriers and reaction energies by under 0.01 eV on average (under 1%), and by 0.17 eV at most.", "Energies are electronic ones, extrapolated to no smearing, with no zero-point, thermal or entropy terms and no spin–orbit coupling. They hold for this slab and coverage, and the slab's size wasn't varied for this case."], "doubts": ["Some of these results are doubtful; see the notes after them."], "reacting_bonds": {"site_and_mechanism": "with the molecule's Si brought to an O atom bonded to three Al, and its I to an Al atom bonded to three O", "bonds_to_form": ["Si141–O125", "I145–Al134"], "bonds_to_break": ["Si141–I145"]}, "outcome": "One saddle was found on the path.", "values": [{"quantity": "barrier", "definition": "The energy of the saddle less that of the adsorbed complex. The path itself starts 0.50 eV above the latter, and no barrier between those two was calculated.", "eV": {"r²SCAN+rVV10": 0.62, "HSE06-D3(BJ)": 0.53, "rev-vdW-DF2": 0.57, "RPBE": 0.42}, "agreement": "The slab's 3 methods with dispersion span 0.09 eV, or 15% of r²SCAN+rVV10's value.", "zero_point_term_to_add_eV": {"r²SCAN+rVV10": -0.03}}, {"quantity": "saddle's energy from the gas", "definition": "The energy of the saddle less that of the reactants apart. It's negative where the saddle lies below the gas's level.", "eV": {"r²SCAN+rVV10": -0.78, "HSE06-D3(BJ)": -1.11, "rev-vdW-DF2": -0.77, "RPBE": 0.21}, "agreement": "The slab's 3 methods with dispersion agree on the sign, and span 0.34 eV, or 44% of r²SCAN+rVV10's value. RPBE, without dispersion, has the opposite sign to r²SCAN+rVV10.", "zero_point_term_to_add_eV": {"r²SCAN+rVV10": 0.02}}, {"quantity": "reverse barrier", "definition": "The energy of the saddle less that of the path's end.", "eV": {"r²SCAN+rVV10": 1.41, "HSE06-D3(BJ)": 1.41, "rev-vdW-DF2": 1.27, "RPBE": 1.16}, "agreement": "The slab's 3 methods with dispersion span 0.14 eV, or 10% of r²SCAN+rVV10's value.", "zero_point_term_to_add_eV": {"r²SCAN+rVV10": -0.01}}, {"quantity": "adsorption energy", "definition": "The energy of the adsorbed complex less that of the reactants apart. It's negative where the gas binds, before it reacts. Places near the reacting sites were searched, and DFT also began from the lowest pose of a separate search over the whole face.", "eV": {"r²SCAN+rVV10": -1.41, "HSE06-D3(BJ)": -1.65, "rev-vdW-DF2": -1.34, "RPBE": -0.2}, "agreement": "The slab's 3 methods with dispersion agree on the sign, and span 0.31 eV, or 22% of r²SCAN+rVV10's value. RPBE, without dispersion, has the same sign as r²SCAN+rVV10.", "zero_point_term_to_add_eV": {"r²SCAN+rVV10": 0.05}}, {"quantity": "reaction energy", "definition": "The energy of the path's end less that of the reactants apart. It's negative where the step releases energy. The product is the minimum in which this path ends, and may not be the lowest.", "eV": {"r²SCAN+rVV10": -2.2, "HSE06-D3(BJ)": -2.52, "rev-vdW-DF2": -2.04, "RPBE": -0.95}, "agreement": "The slab's 3 methods with dispersion agree on the sign, and span 0.48 eV, or 22% of r²SCAN+rVV10's value. RPBE, without dispersion, has the same sign as r²SCAN+rVV10.", "zero_point_term_to_add_eV": {"r²SCAN+rVV10": 0.03}}, {"quantity": "reaction energy to the lowest product found", "definition": "The same equation's energy, to the lowest product of a separate search over sites and conformers, which a learned potential proposed and DFT relaxed. No path to that product was calculated. This case's series take this value. Its route or site, before it relaxed: with the molecule's Si brought to an O atom bonded to three Al, and its I to an Al atom bonded to three O. In it O125 is bonded to Si141, Al138, Al111 and Al104; Al134 is bonded to O121, O113, O132 and I145; Si141 is bonded to H142, H143, O125 and I144; I145 is bonded to Al134. The surface has also rebuilt (O82–Al138, O89–Al138 and O97–Al138 formed), which the value includes.", "eV": {"r²SCAN+rVV10": -2.54, "HSE06-D3(BJ)": -2.88, "rev-vdW-DF2": -2.35, "RPBE": -1.21}, "agreement": "The slab's 3 methods with dispersion agree on the sign, and span 0.53 eV, or 21% of r²SCAN+rVV10's value. RPBE, without dispersion, has the same sign as r²SCAN+rVV10."}], "rate_constants": {"about": "log₁₀ of rates in s⁻¹ over one saddle at one site, by harmonic transition-state theory. Each takes its method's energies, and r²SCAN+rVV10's quantum vibrations of the atoms that the zero-point terms cover, with those under 50 cm⁻¹ raised to that. The spread is that of the methods with dispersion. It isn't the whole error, since tunnelling, other paths, anharmonic motion and the other atoms' entropy are left out. None is given where a barrier is too low for the theory, or from a molecule that the method binds by under 3kT. They haven't been checked against measurements, and aren't rates of growth or etching.", "tables": [{"of": "From the adsorbed complex over the saddle. The molecule can desorb instead, so this doesn't rank gases by how readily they react. ", "rates": [{"celsius": 100, "log10_per_second": {"r²SCAN+rVV10": 4.7, "HSE06-D3(BJ)": 6.0, "rev-vdW-DF2": 5.4, "RPBE": 7.5}, "spread_in_decades": 1.3}, {"celsius": 200, "log10_per_second": {"r²SCAN+rVV10": 6.5, "HSE06-D3(BJ)": 7.5, "rev-vdW-DF2": 7.1, "RPBE": 8.8}, "spread_in_decades": 1.0}, {"celsius": 300, "log10_per_second": {"r²SCAN+rVV10": 7.7, "HSE06-D3(BJ)": 8.6, "rev-vdW-DF2": 8.2, "RPBE": 9.6}, "spread_in_decades": 0.9}, {"celsius": 400, "log10_per_second": {"r²SCAN+rVV10": 8.6, "HSE06-D3(BJ)": 9.3, "rev-vdW-DF2": 9.0, "RPBE": null}, "spread_in_decades": 0.7}]}, {"of": "Backwards from the path's end over the saddle.", "rates": [{"celsius": 100, "log10_per_second": {"r²SCAN+rVV10": -6.6, "HSE06-D3(BJ)": -6.5, "rev-vdW-DF2": -4.6, "RPBE": -3.1}, "spread_in_decades": 2.0}, {"celsius": 200, "log10_per_second": {"r²SCAN+rVV10": -2.5, "HSE06-D3(BJ)": -2.5, "rev-vdW-DF2": -1.0, "RPBE": 0.2}, "spread_in_decades": 1.5}, {"celsius": 300, "log10_per_second": {"r²SCAN+rVV10": 0.1, "HSE06-D3(BJ)": 0.1, "rev-vdW-DF2": 1.4, "RPBE": 2.3}, "spread_in_decades": 1.3}, {"celsius": 400, "log10_per_second": {"r²SCAN+rVV10": 2.0, "HSE06-D3(BJ)": 2.0, "rev-vdW-DF2": 3.0, "RPBE": 3.9}, "spread_in_decades": 1.0}]}]}, "notes": ["HSE06-D3(BJ)'s exact exchange is on VASP's coarser grid (PRECFOCK = Fast). "], "states": {"about": "All of these are r²SCAN+rVV10's, unless a key names another method. An atom's number is its place in the cell, and a bonded neighbour is any atom within about 1.3 times the sum of the covalent radii, which at a saddle can be a mere contact. Energies count from the surface before the step, with any arriving gas far away. An imaginary wavenumber is from DFT's curvature along a direction that the optimiser's model gave, so its size is roughly a lower limit. Stiff vibrations are the harmonic ones above 1300 cm⁻¹, of the atoms around the reacting bonds alone. A slab's gap and edges are those of the whole thin slab at its k-points, surface states and underside included, so they aren't the material's own. Where a molecule has no bound empty level, its LUMO is a state of its box. The dipole is the whole cell's, and is positive where its positive end is on top. Bader's charges are from VASP's smooth valence density, in basins that critic2 found, and in tests lay up to 0.23 e from those of our DFT code (about 6% of Si's, and 10% of H's). ", "in_order": [{"state": "the surface before the step", "is": "a minimum", "bonded_neighbours_Å": {"O125": "Al138 1.69, Al111 1.80, Al104 1.89", "Al134": "O121 1.69, O113 1.69, O132 1.69, Al71 3.17"}, "bader_charges_e": {"O125": -1.64, "Al134": 2.45}, "gap_eV": {"r²SCAN+rVV10": 5.36, "HSE06-D3(BJ)": 6.16}, "band_edges_from_the_vacuum_eV": {"r²SCAN+rVV10": {"highest_filled": -6.7, "lowest_empty": -1.34}, "HSE06-D3(BJ)": {"highest_filled": -7.44, "lowest_empty": -1.28}}, "dipole_e_Å": -0.02}, {"state": "the arriving gas", "is": "a molecule of SiH₂I₂", "lengths_Å": {"Si141–I145": 2.43}, "stiff_vibrations_per_cm": [2241, 2260], "bonded_neighbours_Å": {"Si141": "H142 1.48, H143 1.48, I145 2.43, I144 2.43", "I145": "Si141 2.43"}, "bader_charges_e": {"Si141": 2.34, "I145": -0.56}, "homo_lumo_gap_eV": {"r²SCAN+rVV10": 4.9, "HSE06-D3(BJ)": 5.48}}, {"state": "the adsorbed complex", "is": "a minimum off the path, the lowest that was found with the gas whole, which may lie at another site", "energy_eV": -1.41, "lengths_Å": {"Si141–I145": 2.62, "Si141–O124": 1.7, "H143–Al137": 1.77}, "stiff_vibrations_per_cm": [1362, 1532, 1814], "bonded_neighbours_Å": {"O124": "Si141 1.70, Al137 1.82, Al110 1.94, Al103 2.37", "Al137": "O116 1.69, O128 1.69, O124 1.82, H143 1.77, Si141 2.63", "Si141": "H142 1.54, H143 1.65, O124 1.70, I144 2.48, I145 2.62, Al137 2.63", "H143": "Si141 1.65, Al137 1.77", "I145": "Si141 2.62, Al140 2.91"}, "bader_charges_e": {"O124": -1.66, "Al137": 2.44, "Si141": 2.5, "H143": -0.74, "I145": -0.52, "sum over the atoms from the gas": 0.01}, "gap_eV": {"r²SCAN+rVV10": 3.62, "HSE06-D3(BJ)": 4.37}, "dipole_e_Å": -0.11, "other_bonds_since_the_reactants": "O124–Si141, Al137–H143, Al138–H142 and Al140–I145 formed, and Al103–O124 parted"}, {"state": "the path's start", "is": "a minimum", "energy_eV": -0.91, "lengths_Å": {"Si141–O125": 3.26, "I145–Al134": 2.77, "Si141–I145": 2.51}}, {"state": "the saddle", "is": "a saddle", "energy_eV": -0.78, "lengths_Å": {"Si141–O125": 2.52, "I145–Al134": 2.69, "Si141–I145": 2.68}, "angles_deg": {"I145–Si141–O125": 137, "Si141–I145–Al134": 80}, "stiff_vibrations_per_cm": [2303, 2408], "bonded_neighbours_Å": {"O125": "Al138 1.75, Al111 1.82, Al104 1.93", "Al134": "O113 1.72, O121 1.72, O132 1.74, I145 2.69", "Si141": "H142 1.45, H143 1.46, I144 2.46, I145 2.68", "I145": "Si141 2.68, Al134 2.69"}, "bader_charges_e": {"O125": -1.63, "Al134": 2.44, "Si141": 2.29, "I145": -0.61, "sum over the atoms from the gas": -0.03}, "gap_eV": {"r²SCAN+rVV10": 4.65, "HSE06-D3(BJ)": 5.37}, "dipole_e_Å": -0.4, "other_bonds_since_the_reactants": "O82–Al138, O89–Al138 and O97–Al138 formed"}, {"state": "the path's end", "is": "a minimum", "energy_eV": -2.2, "lengths_Å": {"Si141–O125": 1.66, "I145–Al134": 2.54, "Si141–I145": 4.37}, "stiff_vibrations_per_cm": [2273, 2312], "bonded_neighbours_Å": {"O125": "Si141 1.66, Al138 1.85, Al111 1.92, Al104 2.33", "Al134": "O121 1.75, O113 1.75, O132 1.77, I145 2.54", "Si141": "H143 1.47, H142 1.47, O125 1.66, I144 2.58", "I145": "Al134 2.54"}, "bader_charges_e": {"O125": -1.67, "Al134": 2.43, "Si141": 2.62, "I145": -0.79, "sum over the atoms from the gas": 0.06}, "gap_eV": {"r²SCAN+rVV10": 3.73, "HSE06-D3(BJ)": 4.42}, "dipole_e_Å": -0.68, "other_bonds_since_the_reactants": "O82–Al138, O89–Al138, O97–Al138 and Al136–I144 formed, and Al104–O125 parted"}]}, "structures": {"about": "Positions in Å of the reacting groups and the atoms that hold them, with the vacuum along +z. The slab is periodic in its plane, so two bonded atoms may be printed a cell apart. The minima and saddles are r²SCAN+rVV10's.", "the path's start": "Al104 10.80 2.08 11.46; Al111 8.08 1.56 11.76; O113 15.04 2.01 12.59; O121 13.21 4.22 12.60; O125 9.61 1.14 12.62; O132 12.19 1.54 12.63; Al134 13.49 2.59 13.01; Al136 17.96 1.04 12.74; Al138 9.88 -0.53 12.65; Si141 11.11 1.48 15.49; H142 10.39 2.53 14.77; H143 11.24 0.15 14.87; I144 10.16 1.19 17.72; I145 13.44 2.35 15.77", "the saddle": "Al104 10.79 2.11 11.45; Al111 8.08 1.56 11.80; O113 15.01 2.01 12.60; O121 13.20 4.20 12.60; O125 9.64 1.12 12.64; O132 12.18 1.56 12.61; Al134 13.49 2.59 13.13; Al136 17.95 1.04 12.79; Al138 9.86 -0.55 12.17; Si141 10.79 1.32 14.87; H142 10.45 2.66 14.45; H143 11.23 0.00 14.43; I144 9.31 0.89 16.79; I145 13.17 2.17 15.77", "the path's end": "Al104 10.87 2.16 11.39; Al111 8.00 1.56 11.70; O113 14.96 2.01 12.58; O121 13.19 4.18 12.57; O125 9.44 1.01 12.84; O132 12.15 1.57 12.57; Al134 13.44 2.58 13.24; Al136 17.98 1.04 13.07; Al138 9.87 -0.59 12.02; Si141 9.33 1.17 14.48; H142 9.69 2.54 14.89; H143 10.06 0.08 15.14; I144 6.98 1.01 15.52; I145 13.28 2.53 15.77"}, "notes_on_the_results": {"doubts": ["The path's start lies 0.50 eV above the adsorbed complex. No path up to it was converged, so a higher saddle may lie there. Or a much easier way may start from that complex."]}, "run_times": ["search for the step's paths with the learned potential PET-MAD and D3(BJ) (145 atoms): 4,841 s on 16 vCPUs (AMD EPYC).", "first guesses at the step's saddles with the learned potential PET-MAD and D3(BJ) (145 atoms): 492 s on 16 vCPUs (AMD EPYC).", "searches for saddles and their ends with a learned potential, and not DFT, 3 runs (145 atoms): 7 to 106 s each on one shared H100.", "turning groups about their bonds, with no energies: 2 s on 4 vCPUs (AMD EPYC).", "relaxations with a learned potential, and not DFT, 2 runs (145 atoms): 15 to 25 s each on one shared H100.", "checks of the proposed structures with the learned potential PET-MAD and D3(BJ), 2 runs (145 atoms): 18 to 2,077 s each on 8 vCPUs (AMD EPYC, Intel Xeon).", "r²SCAN+rVV10 relaxation in VASP, with the learned potential PET-MAD choosing the steps, 8 runs (140 to 145 atoms): 425 to 1,617 s each on 32 vCPUs (AMD EPYC, Intel Xeon).", "r²SCAN+rVV10 single point in VASP, after a rough start in RPBE, 11 runs (140 to 145 atoms): 259 to 495 s each on 32 vCPUs (AMD EPYC, Intel Xeon).", "r²SCAN+rVV10 relaxation of a molecule in VASP, with the learned potential PET-MAD choosing the steps (5 atoms): 111 s on 8 vCPUs (AMD EPYC).", "r²SCAN+rVV10 single point of a molecule in VASP, after a rough start in RPBE (5 atoms): 136 s on 8 vCPUs (Intel Xeon).", "r²SCAN+rVV10 search for saddles and their ends in VASP, with the learned potential PET-MAD choosing the steps (145 atoms): 10,181 s on 32 vCPUs (Intel Xeon).", "search for the lowest product with the learned potential PET-MAD and D3(BJ) (145 atoms): 368 s on 16 vCPUs (Intel Xeon).", "rev-vdW-DF2 single point in VASP, after a rough start in RPBE, 5 runs (140 to 145 atoms): 231 to 377 s each on 16 vCPUs (AMD EPYC, Intel Xeon).", "RPBE single point in VASP, after a rough start in RPBE, 5 runs (140 to 145 atoms): 193 to 242 s each on 16 vCPUs (AMD EPYC, Intel Xeon).", "HSE06-D3(BJ) single point in VASP, after a rough start in RPBE, 5 runs (140 to 145 atoms): 413 to 1,212 s each on 32 vCPUs (AMD EPYC, Intel Xeon).", "rev-vdW-DF2 single point of a molecule in VASP, after a rough start in RPBE (5 atoms): 62 s on 8 vCPUs (AMD EPYC).", "RPBE single point of a molecule in VASP, after a rough start in RPBE (5 atoms): 41 s on 8 vCPUs (AMD EPYC).", "HSE06-D3(BJ) single point of a molecule in VASP, after a rough start in RPBE (5 atoms): 32 s on 8 vCPUs (Intel Xeon).", "r²SCAN+rVV10 force constants by finite differences in VASP, 4 runs (140 to 145 atoms): 5,492 to 11,450 s each on 32 vCPUs (AMD EPYC, Intel Xeon).", "r²SCAN+rVV10 force constants by finite differences in VASP (5 atoms): 1,104 s on 8 vCPUs (AMD EPYC)."]}